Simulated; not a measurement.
{"formula": "Li2Lu3Ge3", "space_group": "Cmcm", "property": "Bader charges", "method": {"name": "r²SCAN, with Bader's analysis of the density", "program": "our DFT code", "known_error": "In our tests on over 100 crystals, our DFT code's and VASP's mean charges of an element differed by 0.01 e in the median, and by about 0.3 e at most, in perchlorates, where our DFT code's match a calculation with all the electrons."}, "notes": ["Sites are numbered by element in the order of the structure's list, and are given only where an element's atoms differ by 0.05 e or more.", "A Bader charge is not an oxidation state: in a salt it's usually smaller, and in an alloy it also counts how the atoms share the space.", "Our own script averages the atoms' charges, and gives any maximum of the density on a bond between two like atoms of a non-metal or metalloid to those atoms.", "Electrons between the atoms, as in an electride, count as an atom's unless the density has a maximum there.", "The remaining notes are on the crystal's structure and ground state.", "r²SCAN can give a metal moments that are too large, or that the real one lacks, and can choose the wrong order."], "caution": "The crystal's structure or ground state is in some doubt; see the notes after the results.", "values": {"mean_charges_e": {"Li": 0.83, "Lu": 1.43, "Ge": -1.98}, "charges_of_unlike_sites_e": {"Lu1": 1.38, "Lu2": 1.45, "Ge1": -2.28, "Ge2": -1.83}, "mean_basin_volumes_Å3": {"Li": 3.3, "Lu": 17.9, "Ge": 32.1}}, "structure": {"cell": {"a": 4.115, "b": 11.046, "c": 13.795}, "sites": [["Li", "8f", 0, 0.2211, 0.0792], ["Lu", "4c", 0, 0.6389, 0.25], ["Lu", "8f", 0, 0.0712, 0.6173], ["Ge", "4c", 0, 0.3322, 0.25], ["Ge", "8f", 0, 0.4004, 0.5451]], "relaxed_in": "r²SCAN", "starting_structure": "a calculated one from the Materials Project"}, "ground_state": {"method": "r²SCAN", "program": "our DFT code", "energy_above_hull_meV_per_atom": 90, "magnetic_order": "ferromagnetic", "kind_of_order_is_decided_in_this_method": false}, "notes_on_the_results": {"notes": ["The remaining notes are on the crystal's structure and ground state.", "The magnetic order is undecided, since a rougher run with opposed spins, which are slight within the atomic spheres, ended near or below parallel spins and wasn't followed up."]}, "run_times": {"this_property": ["Our DFT code, r²SCAN single point with Bader charges (16 atoms, 288 k-points, spin-polarised): 97 s on 16 vCPUs (AMD EPYC)."]}}